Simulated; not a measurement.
{"formula": "TiSeS", "space_group": "P2/m", "property": "optical response and colour of a metal", "method": {"name": "r²SCAN+rVV10", "program": "dft", "known_error": "In our tests on 21 metals, its reflectance near 633 nm missed the measured one by 4 percentage points in the median, but by 19 to 28 in copper, TiN and AuAl₂, and in an earlier test by 38 in VN."}, "notes": ["The spectrum is that of independent particles, without local fields or spin–orbit coupling. The free electrons' damping isn't calculated, but taken as 0.1 eV. The transitions between bands are smeared by 0.1 eV, and their lifetimes, which would smooth peaks and dips, are left out.", "A reflectance is a flat surface's at normal incidence, and the colour is that of its mirror reflection in daylight. They and ε are means over polarisations. The film is free-standing and has that mean ε, and the sunlight is AM1.5G. The sphere is far smaller than the wavelength, and a value for a range is a mean over photon energy. The dip is the lowest clear local minimum from 390 to 750 nm, and its place is only rough.", "Local fields would change ε most for light polarised perpendicular to its layers."], "structure": {"cell": {"a": 6.017, "b": 3.469, "c": 5.955, "beta": 90.99}, "sites": [["Ti", "1a", 0, 0, 0], ["Ti", "1e", 0.5, 0.5, 0], ["Se", "2m", 0.329, 0, 0.7372], ["S", "2n", 0.1713, 0.5, 0.2295]], "relaxed_in": "r²SCAN+rVV10", "starting_structure": "a calculated one from the Open Quantum Materials Database"}, "values": {"unscreened_plasma_energy_of_free_electrons_eV": null, "polarisation_of_plasmon_and_onset": "none, as they are those of the mean ε", "lowest_plasmon_eV": null, "interband_onset_eV": null, "reflectance_percent": {"450 nm": 26, "550 nm": 39, "633 nm": 45, "650 nm": 45}, "permittivity_at_633_nm": {"ε1": 2.2, "ε2": 15}, "dip_in_reflectance": {"wavelength_nm": 440, "reflectance_percent": 26}, "interband_ε2": {"0.5 eV": 5.1, "0.75 eV": 11, "1 eV": 12, "1.25 eV": 15, "1.5 eV": 17, "2 eV": 14, "3 eV": 5.2, "5 eV": 8.5}, "colour_CIELAB": {"L*": 69, "a*": 2, "b*": 16, "C*": 16}, "sunlight_absorbed_by_an_opaque_piece_percent": 60, "daylight_through_a_10_nm_film_percent": 43, "width_of_hyperbolic_range_eV": 0.0, "absorption_of_a_small_sphere_in_water_um2_per_um3": {"400 to 700 nm": 15, "700 to 1350 nm": 4.3}, "mean_interband_ε2_from_800_to_2500_nm": 12}, "ground_state": {"method": "r²SCAN+rVV10", "program": "dft", "energy_above_hull_meV_per_atom": 6, "magnetic_order": "none"}, "notes_on_the_results": {"notes": ["In this method it is a semimetal, whose few free carriers depend on how the Fermi level is smeared. Their plasma energy comes out about 1.1 eV (1.4 along b, 1.3 along a and 0.4 perpendicular to the ab plane), which is too rough to count as a value, and the plasmon gets none either.", "Up to 8 eV, the mean ε₂ of the transitions between bands has local peaks of 17 at 1.6 eV and 12 at 4.2 eV. It is already over 1 at 0.3 eV, the lowest energy that is looked at, so no onset is given.", "At 633 nm, by axis, ε is −3.6 + 20i along a, 3.6 + 17i along b and 6.7 + 6.1i perpendicular to the ab plane. Depending on the polarisation, the reflectance runs from 28 to 58%, a contrast of 29 points by the unrounded values.", "Between 0.5 and 5 eV, a small sphere of it in water absorbs with its most prominent peak at 2.44 eV, where its cross-section for each volume is 21 μm² per μm³ and ε is 0.41 + 7.3i for the polarisation that absorbs most. By 5 eV that cross-section has risen further, to 58. The sphere's plasmon needs ε₁ near −3.5 and a small ε₂.", "From 4.29 eV to 5.38 eV, ε₁ is negative for one polarisation and positive for another, and that is the widest of several such stretches. But to count as hyperbolic it has to be larger in size than ε₂ in both, and no such range is 0.05 eV wide. Within that stretch it comes nearest at 4.88 eV, where ε is −2.2 + 8.1i at 17° from a and 1.7 + 8.9i at 18° from c.", "The remaining notes are on the crystal's structure and ground state.", "The crystal lies 6 meV per atom above another structure of this formula, one from the Materials Project in space group P3m1."]}, "run_times": {"this_property": ["r²SCAN+rVV10 single point with independent-particle optics (6 atoms, 480 k-points, 240-point k-mesh for the optics, 81 bands, k·p interpolation between the k-points): 69 s on 4 vCPUs (Intel Xeon)."]}}